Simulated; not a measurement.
{"formula": "ScPtAlSi", "space_group": "C2/m", "property": "electric field gradients and quadrupole couplings", "method": {"name": "r²SCAN", "program": "dft", "known_error": "These runs use's own PAW data, which differ from the ground state's."}, "notes": ["The gradients are for atoms at rest. Vzz is the tensor's principal value of largest size. A coupling is the size of eQVzz/h, for the isotope's tabulated quadrupole moment Q (Stone, IAEA, INDC(NDS)-0833, 2021).", "Spin–orbit coupling is left out, which can move the gradients at and beside Pt. In our tests it moved some heavy elements' by next to nothing, and Bi's in Bi₂Se₃ by over half.", "We haven't compared a gradient at Pt with measurement, so the known error doesn't cover it."], "caution": "Some of these results are doubtful; see the notes after them.", "structure": {"cell": {"a": 9.696, "b": 4.138, "c": 6.523, "beta": 91.92}, "sites": [["Sc", "4i", 0.075, 0, 0.2579], ["Pt", "4i", 0.2084, 0, 0.7279], ["Al", "4i", 0.3615, 0, 0.0507], ["Si", "4i", 0.3789, 0, 0.4501]], "relaxed_in": "r²SCAN", "starting_structure": "a calculated one from the Open Quantum Materials Database"}, "values": {"sites": {"Sc": {"Vzz_1e21_V_per_m2": -2.58, "asymmetry": 0.96, "isotope": "45Sc", "quadrupole_coupling_size_MHz": 13.7, "highest_NQR_line_MHz": 2.65}, "Pt": {"Vzz_1e21_V_per_m2": 13.1, "asymmetry": 0.06, "Vzz_axis": "at 30° to its shortest bond (to Si)"}, "Al": {"Vzz_1e21_V_per_m2": 0.89, "asymmetry": 0.53, "isotope": "27Al", "quadrupole_coupling_size_MHz": 3.14, "highest_NQR_line_MHz": 0.897}, "Si": {"Vzz_1e21_V_per_m2": 2.07, "asymmetry": 0.47}}}, "ground_state": {"method": "r²SCAN", "program": "dft", "energy_above_hull_meV_per_atom": 71, "magnetic_order": "none"}, "notes_on_the_results": {"notes": ["By Löwdin's projections in the DFT code, Pt's d orbitals hold 8.97 electrons, and dxy + dx²−y² − (dxz + dyz)/2 − dz² is +0.02, with z along the axis of Vzz. These counts move charge from anions to cations, so they compare only between sites with like neighbours, and to about 0.03 electron. A positive imbalance makes Vzz more positive, but uneven p orbitals, which aren't counted, often outweigh it.", "The gradient at Pt is what is left of large parts that cancel.", "At Sc, Al and Si, a coarser mesh of k-points may change the gradient by up to a quarter, or by 0.04 × 10²¹ V/m² where it is small.", "Where the asymmetry is near 1, Vzz's sign and axis say little."]}, "run_times": {"this_property": ["r²SCAN single point with electric field gradients (8 atoms, 3,240 k-points): 1.7 min on 4 vCPUs (Intel Xeon).", "r²SCAN single point with electric field gradients on a coarser k-mesh as a check (8 atoms, 1,470 k-points): 37 s on 4 vCPUs (Intel Xeon).", "r²SCAN single point (8 atoms, 750 k-points): 14 s on 16 vCPUs (Intel Xeon).", "Together these used 13 vCPU-minutes."]}}